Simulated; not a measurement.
{"formula": "AgAuO2", "space_group": "P2_1/c", "property": "doping limits", "method": {"name": "r²SCAN supercells of the charged native defects, at one k-point, corrected for their size, and set against HSE06's band edges", "program": "VASP 6.6.1, with our DFT code for the band edges and the permittivity, and pydefect 0.10.1 for the correction", "known_error": "Where two crystals' limits differed by 0.75 eV or more, the one with the lower value had reached the higher measured carrier density in 26 of 26 p-type pairs, mostly against three oxides, and 36 of 47 n-type ones, and in wide gaps the limits can be too hopeful by 0.7 eV or more."}, "notes": ["The limits are from vacancies of Ag, Au and O; interstitial Ag, Au and O; the antisites O on Ag, O on Au, Ag on O, Au on O, Au on Ag and Ag on Au. Net charges are in brackets, with any spin. With its electrons paired, each is taken at its usual charges, or, if it has none, at growing charges of both signs, up to one that is too great for it, and beyond 4 only as far as its ions' full charges lead. Unpaired electrons are tried where one of those states has a level for them. A listed state needn't be the defect's stable one anywhere in the gap, and at a high charge may include carriers that the host traps beside it. The supercell has 64 atoms, and its images lie 10.3 Å apart. There, at one mean-value k-point, away from Γ, VASP relaxed 67 defect structures with PBEsol, and then, with r²SCAN, each defect's best at each charge that it held. A relaxation stops, often at its first step in the second functional, once it is predicted to gain under 4 meV more in the first or 8 meV in the second, and that gain is counted. One that runs out of steps may have up to 50 meV left. The size correction (after Kumagai and Oba) uses a static permittivity of 8.6 to 17.8 by axis.", "A limit is the Fermi level at which the first of these native defects costs nothing, and says nothing of whether a dopant dissolves or is shallow.", "The remaining notes are on the crystal's structure and ground state.", "r²SCAN puts Cu's and Ag's filled d levels too high, so such a compound's gap is typically 0.8 to 1.5 eV too narrow, and can close."], "caution": "The crystal's structure or ground state is in some doubt; see the notes after the results.", "structure": {"cell": {"a": 5.663, "b": 3.852, "c": 5.478, "beta": 104.6}, "sites": [["Ag", "2a", 0, 0, 0], ["Au", "2d", 0.5, 0, 0.5], ["O", "4e", 0.3021, 0.2062, 0.7202]], "relaxed_in": "r²SCAN", "starting_structure": "a calculated one from the Materials Project"}, "values": {"host_band_gap_eV": 1.81, "p_type_limit_above_valence_band_eV": -0.08, "n_type_limit_below_conduction_band_eV": 0.07, "growth_for_these_limits": "the one that needs the least gas"}, "ground_state": {"method": "r²SCAN", "program": "our DFT code", "energy_above_hull_meV_per_atom": 0, "magnetic_order": "none"}, "notes_on_the_results": {"notes": ["Aligned by the mean electrostatic potential, HSE06's valence-band top lies 0.76 eV below r²SCAN's, and its conduction-band bottom 0.30 eV above r²SCAN's, whose gap is 0.76 eV with the supercell's settings. These values leave out spin–orbit coupling, which widens the ground state's gap by 0.03 eV. The chemical potentials are bounded by the crystal's competing phases, calculated in our DFT code with r²SCAN at 0 K, and by O₂ at 1000 K and 1 bar, with free energies from CODATA and the NIST-JANAF tables. Any lower form of its own formula is ignored.", "p-type limit: −0.08 eV, counted from the valence-band top into the gap, and so inside the band. Only with the Fermi level there would interstitial Ag (+) cost nothing. By HSE06's edges that is too near the edge to tell whether p-type doping is hindered. This is with chemical potentials, counted from the elements at 0 K, of −0.12 eV for Ag, −0.04 eV for Au and −0.37 eV for O, in equilibrium with solid AgAu (structure by analogy) and solid Ag₂Au₃ from OQMD. By these energies the crystal can't form from O₂ at 1000 K and 1 bar (−1.10 eV for O), so the growth that needs the least of that gas is taken, whether or not it is the best. For p-type doping it is usually the worst. The limit depends on how stable solid AgAu and solid Ag₂Au₃ really are, for which only a predicted structure was used.", "In that growth, with the Fermi level at the valence-band top, the formation energies, in the order in which the donors would pin it, are 0.08 eV for interstitial Ag (+), 0.92 eV for interstitial Au (2+, spin 1/2), 0.47 eV for interstitial Au (+), 1.23 eV for Ag on O (+), 1.24 eV for Au on O (+), 1.94 eV for O on Ag (+) and 4.96 eV for O on Au (+). Where a defect costs more at a greater charge, by these energies it never takes that charge with the Fermi level in the gap. Interstitial Ag (+) has 2 O at 2.12 Å, and one Ag atom has moved 1.3 Å away from it.", "n-type limit: 0.07 eV, counted from the conduction-band bottom into the gap. With the Fermi level there, Ag on Au (−, spin 1/2) costs nothing. By HSE06's edges that is too near the edge to tell whether n-type doping is hindered. This is in the same growth. The limit depends on how stable solid AgAu and solid Ag₂Au₃ really are, for which only a predicted structure was used.", "In that growth, with the Fermi level at the conduction-band bottom, the formation energies, in the order in which the acceptors would pin it, are −0.07 eV for Ag on Au (−, spin 1/2), 0.06 eV for the Ag vacancy (−), 0.59 eV for Ag on Au (2−), 1.99 eV for O on Au (2−, spin 1/2), 2.21 eV for interstitial O (2−), 1.70 eV for O on Ag (−), 1.82 eV for interstitial O (−, spin 1/2), 1.96 eV for the Au vacancy (−), 2.21 eV for Au on O (−), 2.64 eV for Ag on O (−) and 3.07 eV for O on Au (−). Where a defect costs more at a greater charge, by these energies it never takes that charge with the Fermi level in the gap. Ag on Au (−, spin 1/2) has 4 O at 2.10 Å, where Au had 4 O at 2.01 Å.", "The O vacancy (2+), the O vacancy (+), interstitial Au (3+), O on Ag (3+), O on Ag (2+), O on Au (3+), O on Au (2+), Ag on O (3+), Ag on O (2+), Au on O (3+), Au on O (2+), Au on Ag (2+) and Au on Ag (+) are left out, since each doesn't hold that charge here, and takes electrons from the valence band or from distant atoms. The Au vacancy (3−), the Au vacancy (2−), O on Ag (3−), O on Ag (2−), O on Au (3−), Ag on O (3−), Ag on O (2−), Au on O (3−) and Au on O (2−) are left out, since each doesn't hold that charge here, and gives electrons to the conduction band or to distant atoms. Whether a defect holds a charge was tested only in PBEsol or r²SCAN, so a state that is left out might be held with the Fermi level between r²SCAN's band edge and HSE06's. Both limits lie beyond r²SCAN's own band edges, so such a state could pin the Fermi level sooner. A hole or an electron in a wide orbital that is made of a band's own states is taken to move with that band's edge from r²SCAN to HSE06. The formation energies above include that change, which is 0.76 eV for interstitial Au (2+, spin 1/2), 1.51 eV for O on Au (+), 0.60 eV for Ag on O (−) and 0.60 eV for Ag on Au (2−).", "The remaining notes are on the crystal's structure and ground state.", "Only estimates put some other structures of this formula higher, so one may still be lower. They rest partly on a stored DFT result in VASP's r²SCAN, shifted by a fit to the scale of our DFT code's r²SCAN, and partly on a structure that a learned potential relaxed, and DFT didn't."]}, "run_times": {"this_property": ["Our DFT code, r²SCAN single point (8 atoms, 90 k-points): 6 s on 4 vCPUs (AMD EPYC).", "Our DFT code, HSE06 single point with band energies (8 atoms, 147 k-points, bands at 3 k-points): 68 s on 16 vCPUs (AMD EPYC).", "Our DFT code, r²SCAN single point with band energies (8 atoms, 160 k-points, bands at 4 k-points): 8 s on 4 vCPUs (AMD EPYC).", "Our DFT code, r²SCAN DFPT Γ-point phonons, permittivity and Born charges with their ground state (8 atoms, 210 k-points, further k-points of its own for the field's response): 49 s on 16 vCPUs (AMD EPYC).", "pydefect, finite-size charge corrections, 85 runs: 2 to 4 s each on 4 vCPUs (AMD EPYC), summing to 3.4 min.", "Its runs, timed or not, include those on the perfect crystal, and any on an element, but not those behind its hull of competing phases."]}}